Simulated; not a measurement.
{"series": "surface segregation, as the crystal changes (dopant: Zn; its sublattice: cation sites; face: (111)B-2×2; cover: none)", "what_changes": "the crystal", "about": "These values are gathered from the members' own records, and the series may have further members that aren't given here. A pair of members is compared in the methods that have both. The methods disagree on it if two put it in opposite orders, each by more than any stated margin, and it's otherwise too close to tell if one is within that margin. Signs are counted likewise. A percentage is null where the mean size is within the margin. Agreement between methods doesn't show that they're right.", "quantities": [{"quantity": "the segregation energy from a deep layer to the lowest site in the outermost layer of the atoms that it replaces, with any cover left in place, in eV", "methods_and_checks": ["Plane-wave PAW DFT on slabs in the DFT code, with no zero-point terms. The structures were relaxed with r²SCAN+rVV10, and any other method is a single point on those. This sort of step missed our check against measurements. Against 6 measured segregation enthalpies on Si(001) and Ge(001), r²SCAN+rVV10 was off by 0.29 eV on average (53% of their mean size), and too low in 4. On the same structures the error was 0.30 eV (53%) in HSE06-D3(BJ), 0.26 eV (47%) in rev-vdW-DF2, 0.28 eV (51%) in RPBE. Of 9 differences over 0.3 eV between those cases, r²SCAN+rVV10 had the right sign in 8, and was off by 0.39 eV (72%) on average. The references are all one laboratory's, from growth that may not have reached equilibrium, and no compound was checked. RPBE has no dispersion term, so can put a state that dispersion binds, as it does a large adsorbed molecule, far too high. The methods' agreement is therefore also counted without it. "], "members": [{"member": "GaAs", "note": "Its own record lists a doubt.", "r²SCAN+rVV10": 0.12, "HSE06-D3(BJ)": -0.09, "rev-vdW-DF2": 0.37, "RPBE": 0.37}, {"member": "InAs", "r²SCAN+rVV10": 0.05, "HSE06-D3(BJ)": 0.05, "rev-vdW-DF2": 0.09, "RPBE": 0.06}], "agreement": {"margin": 0.03, "all methods but RPBE": {"on_each_member's_sign": {"agree": 1, "disagree": 1}, "on_each_pair's_order": {"agree": 0, "disagree": 1}}, "all methods": {"on_each_member's_sign": {"agree": 1, "disagree": 1}, "on_each_pair's_order": {"agree": 0, "disagree": 1}}, "HSE06-D3(BJ) against r²SCAN+rVV10": {"on_each_member's_sign": {"agree": 1, "disagree": 1}, "on_each_pair's_order": {"agree": 0, "disagree": 1}, "mean_difference": -0.105, "mean_absolute_difference_as_percent_of_the_mean_size": 123.5, "mean_absolute_difference_in_changes_between_members_as_percent_of_their_mean_size": 300.0}, "rev-vdW-DF2 against r²SCAN+rVV10": {"on_each_member's_sign": {"agree": 2, "disagree": 0}, "on_each_pair's_order": {"agree": 1, "disagree": 0}, "mean_difference": 0.145, "mean_absolute_difference_as_percent_of_the_mean_size": 170.6, "mean_absolute_difference_in_changes_between_members_as_percent_of_their_mean_size": 300.0}, "RPBE against r²SCAN+rVV10": {"on_each_member's_sign": {"agree": 2, "disagree": 0}, "on_each_pair's_order": {"agree": 1, "disagree": 0}, "mean_difference": 0.13, "mean_absolute_difference_as_percent_of_the_mean_size": 152.9, "mean_absolute_difference_in_changes_between_members_as_percent_of_their_mean_size": 342.9}}}, {"quantity": "the segregation energy from a deep layer to the lowest site in the second outermost layer of the atoms that it replaces, with any cover left in place, in eV", "methods_and_checks": ["Plane-wave PAW DFT on slabs in the DFT code, with no zero-point terms. The structures were relaxed with r²SCAN+rVV10, and any other method is a single point on those. This sort of step missed our check against measurements. Against 6 measured segregation enthalpies on Si(001) and Ge(001), r²SCAN+rVV10 was off by 0.29 eV on average (53% of their mean size), and too low in 4. On the same structures the error was 0.30 eV (53%) in HSE06-D3(BJ), 0.26 eV (47%) in rev-vdW-DF2, 0.28 eV (51%) in RPBE. Of 9 differences over 0.3 eV between those cases, r²SCAN+rVV10 had the right sign in 8, and was off by 0.39 eV (72%) on average. The references are all one laboratory's, from growth that may not have reached equilibrium, and no compound was checked. RPBE has no dispersion term, so can put a state that dispersion binds, as it does a large adsorbed molecule, far too high. The methods' agreement is therefore also counted without it. "], "members": [{"member": "GaAs", "note": "Its own record lists a doubt.", "r²SCAN+rVV10": -0.01, "HSE06-D3(BJ)": -0.02, "rev-vdW-DF2": -0.02, "RPBE": -0.02}, {"member": "InAs", "r²SCAN+rVV10": 0.05, "HSE06-D3(BJ)": 0.04, "rev-vdW-DF2": 0.05, "RPBE": 0.04}], "agreement": {"margin": 0.03, "all methods but RPBE": {"on_each_member's_sign": {"agree": 1, "disagree": 0, "too_close_to_tell": 1}, "on_each_pair's_order": {"agree": 1, "disagree": 0}}, "all methods": {"on_each_member's_sign": {"agree": 1, "disagree": 0, "too_close_to_tell": 1}, "on_each_pair's_order": {"agree": 1, "disagree": 0}}, "HSE06-D3(BJ) against r²SCAN+rVV10": {"on_each_member's_sign": {"agree": 1, "disagree": 0, "too_close_to_tell": 1}, "on_each_pair's_order": {"agree": 1, "disagree": 0}, "mean_difference": -0.01, "mean_absolute_difference_as_percent_of_the_mean_size": 33.3, "mean_absolute_difference_in_changes_between_members_as_percent_of_their_mean_size": 0.0}, "rev-vdW-DF2 against r²SCAN+rVV10": {"on_each_member's_sign": {"agree": 1, "disagree": 0, "too_close_to_tell": 1}, "on_each_pair's_order": {"agree": 1, "disagree": 0}, "mean_difference": -0.005, "mean_absolute_difference_as_percent_of_the_mean_size": 16.7, "mean_absolute_difference_in_changes_between_members_as_percent_of_their_mean_size": 16.7}, "RPBE against r²SCAN+rVV10": {"on_each_member's_sign": {"agree": 1, "disagree": 0, "too_close_to_tell": 1}, "on_each_pair's_order": {"agree": 1, "disagree": 0}, "mean_difference": -0.01, "mean_absolute_difference_as_percent_of_the_mean_size": 33.3, "mean_absolute_difference_in_changes_between_members_as_percent_of_their_mean_size": 0.0}}}]}